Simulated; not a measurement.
{"formula": "TiNi4Ge", "space_group": "C2/m", "property": "orbital make-up of the electronic states", "method": {"name": "r²SCAN, with Löwdin's projections of the states", "program": "our DFT code", "known_error": "In our tests on 61 crystals, our DFT code and VASP agreed within 0.05 eV on a centre and 1 point on a share nine times in ten, but another choice of orbitals often changes a share by 10 to 60% of itself, and typically moves a centre by 0.1 eV, or by 0.3 for an early metal's d and 0.7 for a metal's p."}, "notes": ["Our DFT code projects the states on free atoms' orbitals, made orthogonal by Löwdin's method, and our own script averages over energy, so counts and shares are approximate.", "A shell's centre is the mean energy of the middle 80% of its filled states, over all its element's atoms, and its marks are the means around their 10% and 90% points. Its count includes its share of the bonds, so a formally empty shell has one too.", "Energies are from the Fermi level, and states are counted down to −12 eV, or −17 for Ti 3d, Ge 4s and Ge 4p. A shell may have gaps between its marks, so its centre is a mean and needn't be a level. Weight in a distant band can pull a mark far out, and the centre too.", "Densities of states are of both spins, and are converged to about 5%, except beside narrow peaks and in dips. Those at the Fermi level are averaged over about 0.1 eV, so beside a steep edge they take in its tail.", "The rest of the states lies in shells that aren't named, such as most elements' outer s, or in no orbital, as between the atoms. Most metals' empty p shells aren't projected on, so their neighbours' counts and shares take in part of that weight."], "values": {"filled_shells": {"Ti 3d": {"electrons_per_atom": 3.0, "centre_eV": -2.56, "lower_mark_eV": -5.2, "upper_mark_eV": -0.5}, "Ni 3d": {"electrons_per_atom": 8.9, "centre_eV": -2.06, "lower_mark_eV": -3.7, "upper_mark_eV": -0.7}, "Ge 4s": {"electrons_per_atom": 1.4, "centre_eV": -10.08, "lower_mark_eV": -11.2, "upper_mark_eV": -4.8}, "Ge 4p": {"electrons_per_atom": 3.2, "centre_eV": -4.68, "lower_mark_eV": -6.7, "upper_mark_eV": -1.7}}, "states_at_the_fermi_level_per_eV_per_atom": 0.56, "mean_states_per_eV_per_atom_in_ranges_from_the_fermi_level": {"−1.5 to 0 eV": 1.54, "−0.3 to 0 eV": 0.52, "0 to 0.3 eV": 0.69, "0 to 1.5 eV": 0.5}, "shares_at_the_fermi_level_percent": {"Ni 3d": 57, "Ti 3d": 21, "Ge 4p": 9, "Ge 4s": 1, "the rest": 13}, "states_at_the_fermi_level_per_eV_per_atom_of_its_element": {"Ti 3d": 0.7, "Ni 3d": 0.48, "Ge 4s": 0.03, "Ge 4p": 0.29}}, "structure": {"cell": {"a": 4.279, "b": 7.856, "c": 4.278, "beta": 103.67}, "sites": [["Ti", "2a", 0, 0, 0], ["Ni", "4g", 0, 0.3353, 0], ["Ni", "4h", 0, 0.1669, 0.5], ["Ge", "2d", 0, 0.5, 0.5]], "relaxed_in": "r²SCAN", "starting_structure": "a calculated one from the Alexandria database"}, "ground_state": {"method": "r²SCAN", "program": "our DFT code", "energy_above_hull_meV_per_atom": 95, "magnetic_order": "none"}, "notes_on_the_results": {"notes": ["Within 1.5 eV of the Fermi level the density of states, per eV and atom and averaged over about 0.1 eV, is highest (2.63) at −0.90 eV. Within 1.5 eV of the Fermi level it is lowest (0.28) at +0.70 eV."]}, "run_times": {"this_property": ["Our DFT code, r²SCAN single point with density of states (6 atoms, 900 k-points, 5,184-point k-mesh for the density of states): 23 s on 16 vCPUs (AMD EPYC)."]}}